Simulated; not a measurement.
{"formula": "In6WO12", "space_group": "R-3", "property": "thermal expansion", "method": {"name": "the quasi-harmonic approximation to first order (Grüneisen's relation), by finite displacements in r²SCAN", "program": "The DFT code for the forces and stresses, with our own scripts for the phonons and their sums", "known_error": "In our test of r²SCAN on 31 insulators without moments, mostly simple and all bonded in three dimensions, the mean coefficient near 300 K was typically 9% from the measured one, and nine in ten were within 20%, while the seven whose axes were compared, all uniaxial, were typically 1 × 10⁻⁶/K off along an axis and 4 at worst, which a crystal that expands more may exceed."}, "notes": ["The phonons are frozen waves at one special wavevector, in a supercell of 38 atoms, with the crystal pulled and pushed by up to 0.8%.", "The modes and the stiffness are kept as at 0 K, so above 300 K a real crystal's coefficient usually rises further than these do.", "The full quasi-harmonic approximation, which lets the crystal soften as it swells and here, as a simplification, takes each frequency as a straight line in the strain, tends to overshoot in insulators.", "The listed modes are at the volume of 0 K, and their Grüneisen parameters are for pressure from all sides. A single mode's is less sure than a group's, above all at a low frequency.", "Left out are defects, melting and other changes of phase, and any anharmonicity beyond the modes' shift with strain.", "A mean coefficient is over the directions, and at one temperature unless a range is named. The bulk moduli are Reuss's bound. Those at 0 and 300 K are the static lattice's at those temperatures' volumes, so they have only the softening that comes from swelling. The modes are grouped by frequency, and their Grüneisen parameters are weighted by heat capacity. Those, the thermal pressures and any compliances are at the volume of 0 K with zero-point motion, and the mean coefficient is the thermal pressure over three times the modulus there.", "Wavevectors q are in the reciprocal axes of the conventional cell.", "The values leave out spin–orbit coupling.", "The remaining notes are on the crystal's structure and ground state.", "The gap in r²SCAN is typically 20 to 30% too narrow, by our tests."], "structure": {"cell": {"a": 9.517, "c": 8.951}, "sites": [["In", "18f", 0.0331, 0.2492, 0.6442], ["W", "3a", 0, 0, 0], ["O", "18f", 0.0167, 0.1766, 0.8813], ["O", "18f", 0.0193, 0.2186, 0.3945]], "relaxed_in": "r²SCAN", "starting_structure": "a measured one from the Crystallography Open Database"}, "values": {"mean_linear_expansion_at_300_K_1e-6_per_K": 6.9, "expansion_by_axis_at_300_K_1e-6_per_K": {"a": 5.7, "b": 5.7, "c": 9.4}, "thermal_pressure_by_axis_at_300_K_MPa_per_K": {"a": 3.3, "b": 3.3, "c": 4.1}, "compliances_at_0_K_per_TPa": {"S11 + S12": 3.79, "S13": -1.68, "S33": 5.01}, "mean_linear_expansion_by_temperature_1e-6_per_K": {"100 K": 3.1, "200 K": 5.6, "300 K": 6.9, "400 K": 7.6, "500 K": 8.0, "700 K": 8.4, "1000 K": 8.6, "1300 K": 8.7}, "mean_linear_expansion_from_300_to_1000_K_1e-6_per_K": 8.2, "fully_quasi_harmonic_expansion_at_300_K_1e-6_per_K": 7.1, "mean_gruneisen_parameter_at_300_K": 1.35, "mean_frequency_by_third_of_the_modes_cm-1": {"lowest": 124, "middle": 307, "highest": 566}, "gruneisen_parameter_by_third_of_the_modes": {"lowest": 1.4, "middle": 1.3, "highest": 1.4}, "part_of_mean_expansion_by_third_of_the_modes_1e-6_per_K": {"lowest": 2.9, "middle": 2.4, "highest": 1.7}, "thermal_pressure_at_300_K_MPa_per_K": 3.5, "zero_point_swelling_percent_of_volume": 0.63, "volume_at_300_K_Å3_per_atom": 12.44, "density_at_300_K_g_per_cm3": 7.48, "static_bulk_modulus_GPa": 174, "bulk_modulus_at_0_K_GPa": 170, "bulk_modulus_at_300_K_GPa": 168, "heat_capacity_at_constant_pressure_at_300_K_J_per_K_mol_atoms": 19.8, "specific_heat_at_300_K_J_per_g_K": 0.354, "calculated_wavevectors": [{"at": "q = (1/2, 0, 1/2)", "modes_as_cm-1_and_gruneisen_parameter": [[52, 4.3], [76, 0.7], [78, 1.0], [80, 0.7], [92, 0.9], [95, 0.7], [98, 0.7], [105, 1.6], [117, 1.8], [124, 1.4], [128, 1.3], [140, 1.3], [140, 0.5], [149, 1.5], [158, 1.0], [172, 1.84], [176, 1.5], [180, 1.7], [195, 1.18], [212, 1.02], [214, 1.31], [228, 1.55], [244, 0.63], [250, 1.37], [253, 1.37], [253, 1.4], [264, 1.66], [281, 1.47], [314, 1.1], [324, 1.63], [342, 1.22], [348, 1.27], [358, 1.14], [368, 1.2], [386, 1.42], [391, 1.45], [405, 1.47], [406, 1.31], [422, 1.35], [426, 1.13], [449, 1.39], [462, 1.14], [485, 1.4], [492, 1.55], [516, 1.33], [523, 1.69], [547, 1.7], [562, 1.69], [584, 1.53], [586, 1.33], [606, 1.56], [616, 1.34], [627, 1.45], [658, 1.24], [675, 1.31], [699, 1.24], [815, 0.93]]}]}, "measured": ["Measured: volume 12.19 Å³/atom (diffraction)."], "ground_state": {"method": "r²SCAN", "program": "dft", "energy_above_hull_meV_per_atom": 7, "magnetic_order": "none"}, "notes_on_the_results": {"notes": ["As a check, another set that samples the zone more coarsely (one special wavevector, in a supercell of 38 atoms) gives a mean coefficient of 6.8 × 10⁻⁶/K and a mean Grüneisen parameter of 1.31, both at 300 K. Along an axis the two sets' coefficients differ by up to 2.1 × 10⁻⁶/K. Both sets were chosen by the learned potentials PET-OMAD and PET-MAD, which give 7.4 and 7.7 × 10⁻⁶/K for the mean coefficient at 300 K, on structures that the potentials relaxed and DFT didn't.", "In the coarser set of wavevectors, the Grüneisen parameters of the groups of modes differ by up to 0.20, and their mean frequencies by up to 1%.", "No mode at these wavevectors has a negative Grüneisen parameter.", "In DFT the crystal has no imaginary mode at the wavevectors that were calculated for these numbers, near the volume that zero-point motion gives it. It is stable throughout the zone in the learned potentials PET-OMAD, PET-MAD and PET-OMat, on structures that the potentials relaxed and DFT didn't.", "A separate calculation of its harmonic spectrum, by frozen waves, found no imaginary mode at its own wavevectors."]}, "run_times": {"this_property": ["The learned potential PET-OMAD, relaxation, and quasi-harmonic phonons in supercells (19-atom unit cell): 2.8 min on 4 vCPUs (AMD EPYC).", "The learned potential PET-MAD, relaxation, and quasi-harmonic phonons in supercells (19-atom unit cell): 3.9 min on 4 vCPUs (AMD EPYC).", "The learned potential PET-OMat, relaxation, and quasi-harmonic phonons in supercells (19-atom unit cell): 2.4 min on 4 vCPUs (AMD EPYC).", "r²SCAN single point, 28 runs (19 atoms, 5×5×5 k-mesh): 13 to 18 s each on 4 vCPUs (AMD EPYC), summing to 6.7 min.", "r²SCAN single point, 164 runs (38 atoms, 36 k-points): 17 to 34 s each on 16 vCPUs, summing to 57 min.", "Together these used 16 vCPU-hours."]}}